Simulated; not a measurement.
{"formula": "Ga3O3(PO4)", "space_group": "R3m", "property": "point defect", "of": {"defect": "interstitial Li"}, "method": {"name": "HSE06 supercell at one k-point, with the atoms held where r²SCAN left them after a search in PBEsol, and corrected for its size", "program": "VASP 6.6.1, with our DFT code for the band gap and the permittivities, and pydefect 0.10.1 for the correction", "known_error": "This sort of defect wasn't checked systematically, but donors' levels deeper than 0.1 eV were 0.3 eV from measured ones on average, and anion vacancies' 0.5 eV."}, "notes": ["Charges from +1 to −1 were calculated, in a supercell of 88 atoms whose images lie 10.2 Å apart. There, at one mean-value k-point, away from Γ, VASP relaxed six defect structures with PBEsol, and then, with r²SCAN, the best at each charge that the defect held. A relaxation stops, often at its first step in the second functional, once it is predicted to gain under 4 meV more in the first or 8 meV in the second, and that gain is counted. One that runs out of steps may have up to 50 meV left. The size correction (after Kumagai and Oba) uses a static permittivity of 7.6 to 9.4 by axis.", "Only its likeliest places were calculated, so a lower one may have been missed. Only the nearest neighbours are listed, so longer bonds may be left out.", "The remaining notes are on the crystal's structure and ground state.", "The gap in r²SCAN is typically 20 to 30% too narrow, by our tests."], "caution": "Some of these results are doubtful; see the notes after them.", "structure": {"cell": {"a": 7.904, "c": 6.739}, "sites": [["Ga", "9b", 0.1299, 0.8701, 0], ["P", "3a", 0, 0, 0.5894], ["O", "3a", 0, 0, 0.8238], ["O", "9b", 0.207, 0.793, 0.772], ["O", "9b", 0.2265, 0.7735, 0.1965]], "relaxed_in": "r²SCAN", "starting_structure": "a measured one from the Crystallography Open Database"}, "values": {"host_band_gap_eV": 5.43, "stable_charges": [1, 0], "transition_levels": [{"charges": "+1/0", "above_valence_band_eV": 5.37, "below_conduction_band_eV": 0.06, "kind": "shallow donor"}]}, "ground_state": {"method": "r²SCAN", "program": "our DFT code", "energy_above_hull_meV_per_atom": 0, "magnetic_order": "none"}, "notes_on_the_results": {"notes": ["VASP then ran HSE06 on two of the defect's structures and on the perfect cell, with the atoms held. Those are the states that were stable in r²SCAN or might become so, and the hybrid hasn't tested any other charge. The valence-band top is the perfect cell's highest level, moved by r²SCAN's step from its k-point to the true top, and the gap of 5.4 eV is HSE06's by our DFT code.", "As the Fermi level rises through the gap, the defect's charge goes from +1 to 0. (+1/0) is shallow: no deeper state of its electron was found, and a hydrogen-like model with a calculated band mass of 0.36 free-electron masses binds it by roughly 0.063 eV. No negative state was found to be stable in the gap.", "Counting from the valence-band top, the study from r²SCAN's energies, in the same gap, has (+1/0) shallow, about 0.063 eV from the conduction-band bottom by a hydrogen-like model.", "At a charge of +1, it has 4 O at 1.93 to 2.03 Å.", "In HSE06 some of the charge is in a band at a charge of 0, so that state is left out.", "These further numbers aren't settled. A state at a charge of 0 isn't counted, since some of the charge is in a band. If it is counted, then by HSE06's own states, at +1 and 0, (+1/0) lies 0.22 eV inside the conduction band. The energy of so spread an electron depends on the cell. At its one k-point, the perfect crystal's lowest empty level lies 0.57 eV above the conduction-band bottom, and the electron gains up to 0.13 eV by exchange with itself.", "A shallow level's depth isn't the hybrid's own, since the model takes its mass and permittivity from the study in r²SCAN. HSE06 often makes so wide a gap too narrow, by a few tenths of an eV or, in the widest, by over 2 eV, so levels may lie further from one edge or both than is given, and one just inside the true gap may be missed."]}, "run_times": {"this_property": ["Our DFT code, r²SCAN single point (11 atoms, 100 k-points): 9 s on 4 vCPUs (AMD EPYC).", "Our DFT code, HSE06 single point with band energies (11 atoms, 54 k-points, bands at 3 k-points): 27 s on 16 vCPUs (AMD EPYC).", "Our DFT code, r²SCAN single point with band energies (11 atoms, 160 k-points, bands at 4 k-points): 14 s on 4 vCPUs (AMD EPYC).", "Our DFT code, r²SCAN DFPT Γ-point phonons, permittivity and Born charges with their ground state (11 atoms, 100 k-points, further k-points of its own for the field's response): 19 s on 16 vCPUs (AMD EPYC).", "pydefect, finite-size charge corrections, 10 runs: 2 to 3 s each on 4 vCPUs, summing to 24 s.", "Its runs, timed or not, include those on the perfect crystal, and the semilocal search for the defect's structures."]}}